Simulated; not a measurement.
{"formula": "MnSn", "space_group": "P6/mmm", "property": "plasma frequency and Fermi velocity", "method": {"name": "r²SCAN", "program": "The DFT code and BoltzTraP2 26.3.1", "known_error": "In our tests on 28 metals, its plasma frequencies missed the measured ones by 13% in the median and were mostly too high, most of all in the magnets Fe and FeSn, at 1.7 and 2.6 times the measured."}, "notes": ["BoltzTraP2 interpolated the bands from 384 irreducible k-points. The sums over the Fermi surface are at 300 K, without spin–orbit coupling, averaged over magnetic domains. The plasma frequency is Drude's, unscreened. All electrons are taken to have one mean free path λ, which isn't calculated. Correlations that make electrons heavier are left out.", "These are the figures of the magnetic order that is given, and can change much with that order.", "The remaining notes are on the crystal's structure and ground state.", "r²SCAN puts grey tin, the reference for Sn, about 0.1 eV per atom too far below white tin, the metal (against the real difference in Mehl et al., arXiv:2010.07168). So a metal's formation energy can be about 0.1 eV too high for each Sn atom, as our fit to measured intermetallics also finds, with a wide scatter. That changes its energy above the hull only where elemental Sn is a competing phase.", "r²SCAN can give a metal moments that are too large, or that the real one lacks, and can choose the wrong order.", "r²SCAN's large moments on Mn made several metals' volumes over 5% too large in our tests."], "caution": "The crystal's structure or ground state is in some doubt; see the notes after the results.", "structure": {"cell": {"a": 5.524, "c": 4.559}, "sites": [["Mn", "3f", 0.5, 0, 0], ["Sn", "1a", 0, 0, 0], ["Sn", "2d", "1/3", "2/3", 0.5]], "relaxed_in": "r²SCAN", "starting_structure": "a calculated one from the Open Quantum Materials Database"}, "values": {"plasma_frequency_eV": 2.43, "rms_fermi_velocity_1e5_m_per_s": 3.27, "resistivity_times_mean_free_path_1e-16_ohm_m2": 30.4, "lowest_plasma_frequency_eV": 2.19, "highest_plasma_frequency_eV": 2.86, "resistivity_times_mean_free_path_along_best_axis_1e-16_ohm_m2": 25.8, "resistivity_times_mean_free_path_along_worst_axis_1e-16_ohm_m2": 33.4}, "ground_state": {"method": "r²SCAN", "program": "dft", "energy_above_hull_meV_per_atom": 10, "magnetic_order": "antiferromagnetic"}, "notes_on_the_results": {"notes": ["The plasma frequency is 2.19 eV in the ab plane and 2.86 along c, with a root mean square of 2.43.", "The resistivity times λ is 33.4 × 10⁻¹⁶ Ω m² in the ab plane and 25.8 along c, with a harmonic mean of 30.4.", "The remaining notes are on the crystal's structure and ground state.", "In its magnetic order, a distortion strains the crystal by up to 0.3% and shifts atoms by up to 0.05 Å, which is averaged out in the structure that is given."]}, "run_times": {"this_property": ["r²SCAN single point with band energies, 5 runs (12 atoms, 378 k-points, spin-polarised): from 31 s (bands at 69 k-points) to 75 s (bands at 320 k-points) on 16 vCPUs (AMD EPYC), summing to 4.7 min.", "BoltzTraP2, band interpolation and Boltzmann transport, 3 runs (12 atoms, 16 bands): from 3 s (69 irreducible k-points) to 5 s (384 irreducible k-points) on 4 vCPUs (Intel Xeon), summing to 12 s.", "Together these used 77 vCPU-minutes."]}}